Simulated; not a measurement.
{"formula": "YPSe", "space_group": "Pnma", "property": "Bader charges", "method": {"name": "r²SCAN, with Bader's analysis of the density", "program": "our DFT code", "known_error": "In our tests on over 100 crystals, our DFT code's and VASP's mean charges of an element differed by 0.01 e in the median, and by about 0.3 e at most, in perchlorates, where our DFT code's match a calculation with all the electrons."}, "notes": ["A Bader charge is not an oxidation state: in a salt it's usually smaller, and in an alloy it also counts how the atoms share the space.", "Our own script averages the atoms' charges, and gives any maximum of the density on a bond between two like atoms of a non-metal or metalloid to those atoms."], "caution": "The crystal's structure or ground state is in some doubt; see the notes after the results.", "values": {"mean_charges_e": {"Y": 1.9, "P": -0.62, "Se": -1.28}, "mean_basin_volumes_Å3": {"Y": 14.6, "P": 22.1, "Se": 28.4}}, "structure": {"cell": {"a": 5.524, "b": 5.467, "c": 17.249}, "sites": [["Y", "4c", 0.0117, 0.25, 0.1417], ["Y", "4c", 0.4856, 0.25, 0.8685], ["P", "8d", 0.1988, 0.5426, 0.9969], ["Se", "4c", 0.0087, 0.25, 0.3164], ["Se", "4c", 0.487, 0.25, 0.6893]], "relaxed_in": "r²SCAN", "starting_structure": "a calculated one from the Alexandria database"}, "ground_state": {"method": "r²SCAN", "program": "our DFT code", "energy_above_hull_meV_per_atom": 0, "magnetic_order": "none"}, "notes_on_the_results": {"notes": ["The remaining notes are on the crystal's structure and ground state.", "Learned potentials relaxed some other structures of this formula and put them higher, and DFT didn't calculate them, so one may still be lower.", "At its size, the gap in r²SCAN is typically 20 to 40% too narrow, by our tests, and can be under half the real one."]}, "run_times": {"this_property": ["Our DFT code, r²SCAN single point with Bader charges (24 atoms, 100 k-points): 20 s on 16 vCPUs (AMD EPYC)."]}}